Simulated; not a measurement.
{"formula": "Ti2AlN", "space_group": "P6_3/mmc", "property": "the elastic constants, and the bulk, shear and Young's moduli, in a hybrid", "method": {"name": "small strains in a hybrid, starting from the crystal as relaxed in HSEsol", "program": "dft", "run_in": "HSEsol", "as_run": ["The DFT code strained the relaxed crystal in HSEsol. Its stresses are corrected for a coarse k-mesh by runs of r²SCAN. r²SCAN has next to no gap there, so that correction is rough."], "in_general": "The crystal is strained slightly along each independent direction, in the hybrid that relaxed it and its own magnetic order. Each cell's atoms are relaxed on a coarse k-mesh, and r²SCAN's change of stress on a fine one corrects for that, except in a magnetic or correlated insulator, or where a strain nearly closes r²SCAN's gap. The moduli are Hill's means at 0 K. The DFT code relaxes the crystal and each strained cell's atoms, and gives the stresses. Our own scripts combine them and fit the constants.", "caveats": ["Those differ slightly, which adds to the error of any difference between the runs, and can by itself fail a check."]}, "caution": "Some of these results are doubtful; see the notes after them.", "structure": {"cell": {"a": 2.942, "c": 13.49}, "sites": [["Ti", "4f", "1/3", "2/3", 0.5855], ["Al", "2c", "1/3", "2/3", 0.25], ["N", "2a", 0, 0, 0]], "relaxed_in": "HSEsol", "starting_structure": "a calculated one from the Materials Project"}, "values": {"bulk_modulus_in_GPa": 184, "shear_modulus_in_GPa": 141, "Young's_modulus_in_GPa": 337}, "notes_on_the_results": {"notes": ["The DFT code strained the relaxed crystal in HSEsol. Its stresses are corrected for a coarse k-mesh by runs of r²SCAN. r²SCAN has next to no gap there, so that correction is rough.", "Elastic constants in GPa (atoms relaxed under strains of about 2%, x along a and y in the plane of a and b): C₁₁ = 376, C₁₂ = 79.8, C₁₃ = 102, C₃₃ = 331, C₄₄ = 147.", "A polycrystal, by Hill's mean: bulk modulus 184 GPa, shear modulus 141 GPa, Young's modulus 337 GPa, Poisson's ratio 0.19.", "With 300 k-points on the coarse mesh in place of 162, the bulk and shear moduli are 184 and 141 GPa, and single strains' stiffnesses move by up to 2%.", "Held at the hybrid's lattice and not its own, and with its atoms relaxed, r²SCAN gives a bulk modulus of 192 GPa and a shear modulus of 141 GPa."], "on_the_method": {"caveats": ["With 300 k-points on the coarse mesh in place of 162, the bulk and shear moduli are 184 and 141 GPa, and single strains' stiffnesses move by up to 2%."]}}, "run_times": {"this_calculation": ["r²SCAN relaxation in a fixed cell for the elastic constants, 5 runs (8 atoms, 2,645 k-points): from 7 s (2 steps) to 72 s (4 steps) on 16 vCPUs, summing to 2.4 min.", "HSEsol relaxation in a fixed cell for the elastic constants, 4 runs (8 atoms, 162 k-points): from 33 s (3 steps) to 1.9 min (4 steps) on 16 vCPUs, summing to 4.9 min.", "r²SCAN single point for the elastic constants, 8 runs (8 atoms): from 12 s (162 k-points) to 25 s (300 k-points) on 4 vCPUs (Intel Xeon), summing to 2.4 min.", "r²SCAN single point for the elastic constants, 2 runs (8 atoms, 2,645 k-points): 24 to 30 s each on 4 vCPUs (Intel Xeon).", "r²SCAN single point for the elastic constants, 2 runs (8 atoms, 2,645 k-points): 10 to 11 s each on 16 vCPUs (AMD EPYC).", "HSEsol single point for the elastic constants, 4 runs (8 atoms, 300 k-points): 23 s to 1.9 min each on 16 vCPUs, summing to 3.7 min.", "Together these used 3.2 vCPU-hours."]}}